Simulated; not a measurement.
{"formula": "PtAs2", "space_group": "Pa-3", "property": "relaxed structure and ground state", "method": {"name": "PBE", "program": "dft", "in_general": "The crystal is relaxed with density functional theory in a plane-wave PAW code, using PBE, a GGA functional, with spin. DFT starts from a learned potential's guess (PET-MAD or PET-OMat) where that lies near the starting structure, and from the starting structure too where the guess goes far. A few collinear magnetic orders are tried wherever a moment survives, and the relaxation keeps the starting symmetry unless such an order lowers it. All this is at 0 K, for perfectly ordered crystals, without zero-point energy, spin–orbit coupling, a Hubbard U or long-range dispersion forces."}, "structure": {"cell": {"a": 6.058}, "sites": [["Pt", "4a", 0, 0, 0], ["As", "8c", 0.3834, 0.3834, 0.3834]], "relaxed_in": "PBE", "starting_structure": "a measured one from the Crystallography Open Database", "before_relaxation": {"space_group": "Pa-3", "cell": {"a": 5.967}, "sites": [["Pt", "4a", 0, 0, 0], ["As", "8c", 0.383, 0.383, 0.383]]}}, "values": {"volume_Å3_per_atom": 18.53, "density_g_per_cm3": 10.31, "formation_energy_eV_per_atom": -0.517, "band_gap_eV": 0.06, "least_direct_gap_eV": 0.79, "magnetic_order": "none"}, "measured": ["Measured at an unlisted temperature: a = 5.967 Å (Stassen and Heyding, Canadian Journal of Chemistry, 1968; COD 9012408). The relaxed volume is 4.7% larger. In the measured cell, the relaxed fractional coordinates put every atom within 0.01 Å of its measured place."], "notes_on_the_results": {"notes": ["Relaxed PtAs₂: space group Pa-3, 12 atoms in the primitive cell, 18.53 Å³ per atom, 10.31 g/cm³", "Neighbours: Pt has 6 As at 2.53 Å [PtAs₆ octahedron, angles 86 to 94°]. As has 1 As at 2.45 Å and 3 Pt at 2.53 Å.", "Formation energy: −0.517 eV per atom, from fcc Pt (space group Fm-3m) and grey As (space group R-3m).", "Magnetism: no moments. No lower state came from starting with parallel spins.", "Band gap (PBE): 0.06 eV, indirect, from a point near k = (0.38, 0, 0.36) to R. The least direct gap is 0.79 eV, at R. Here k is in the reciprocal axes of the conventional cell."]}, "run_times": {"this_calculation": ["PBE single point, 6 runs (12 atoms): from 4 s (128 k-points, light settings) to 32 s (128 k-points, spin-polarised, light settings) on 4 vCPUs (Intel Xeon), summing to 1.8 min.", "PBE relaxation (12 atoms, 5×5×5 k-mesh, 5 steps): 24 s on 4 vCPUs (Intel Xeon).", "PBE single point with band energies, 3 runs (12 atoms, 5×5×5 k-mesh): from 8 s (bands at 14 k-points) to 33 s (bands at 52 k-points) on 4 vCPUs (Intel Xeon), summing to 69 s.", "Together these used 14 vCPU-minutes."]}}